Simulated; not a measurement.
{"formula": "Ag5PSe6", "space_group": "C2/m", "property": "band gap", "method": {"name": "HSE06, without phonons or spin–orbit coupling", "program": "dft", "known_error": "In our tests HSE06 closed several narrow gaps, of up to 0.3 eV, and an optical one of 0.75 eV. A zero can also be false where the real crystal has a lower symmetry."}, "notes": ["The calculation keeps the crystal's symmetry, so it could miss a gap that needs orbitals or charges to order, or atoms to pair."], "values": {"band_gap_eV": 0.0}, "structure": {"cell": {"a": 6.874, "b": 11.525, "c": 6.722, "beta": 111.46}, "sites": [["Ag", "2a", 0, 0, 0], ["Ag", "4g", 0, 0.3432, 0], ["Ag", "4h", 0, 0.1728, 0.5], ["P", "2d", 0, 0.5, 0.5], ["Se", "4i", 0.2515, 0, 0.7009], ["Se", "8j", 0.2168, 0.3452, 0.7523]], "relaxed_in": "r²SCAN", "starting_structure": "a calculated one from the Alexandria database"}, "ground_state": {"method": "r²SCAN", "program": "dft", "energy_above_hull_meV_per_atom": 100, "band_gap_eV": 0.0, "magnetic_order": "none"}, "run_times": {"this_property": ["HSE06 single point with band energies (12 atoms, 4×4×4 k-mesh, bands at 11 k-points): 58 s on 16 vCPUs (Intel Xeon).", "HSE06 single point (12 atoms, 4×4×4 k-mesh): 54 s on 16 vCPUs (Intel Xeon).", "Together these used 30 vCPU-minutes."]}}